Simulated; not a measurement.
{"formula": "Y2Ru2Ga2C", "space_group": "C2/m", "property": "optical response and colour of a metal", "method": {"name": "r²SCAN", "program": "dft", "known_error": "In our tests on 21 metals, its reflectance near 633 nm missed the measured one by 4 percentage points in the median, but by 19 to 28 in copper, TiN and AuAl₂, and in an earlier test by 38 in VN."}, "notes": ["The spectrum is that of independent particles, without local fields or spin–orbit coupling. The free electrons' damping isn't calculated, but taken as 0.1 eV. The transitions between bands are smeared by 0.1 eV, and their lifetimes, which would smooth peaks and dips, are left out.", "A reflectance is a flat surface's at normal incidence, and the colour is that of its mirror reflection in daylight. They and ε are means over polarisations. The film is free-standing and has that mean ε, and the sunlight is AM1.5G. The sphere is far smaller than the wavelength, and a value for a range is a mean over photon energy.", "The lowest plasmon is taken as the first energy at which ε₁ rises through zero with an ε₂ under 2, or under 5 if that zero is sharp. The strongest peak of energy loss can lie far higher. Over 8 eV ε₁ often grazes zero, so the plasmon can be many eV wide, and another zero could have counted. Its energy hasn't been tested against measurement."], "values": {"unscreened_plasma_energy_of_free_electrons_eV": 3.37, "least_unscreened_plasma_energy_over_polarisations_eV": 2.15, "polarisation_of_plasmon_and_onset": "in the direction in which the crystal conducts best", "lowest_plasmon_eV": 15.59, "interband_onset_eV": null, "reflectance_percent": {"450 nm": 47, "550 nm": 49, "633 nm": 51, "650 nm": 51}, "permittivity_at_633_nm": {"ε1": 4.8, "ε2": 21}, "interband_ε2": {"0.5 eV": 32, "0.75 eV": 27, "1 eV": 22, "1.25 eV": 18, "1.5 eV": 20, "2 eV": 20, "3 eV": 12, "5 eV": 7.7}, "colour_CIELAB": {"L*": 76, "a*": 0, "b*": 3, "C*": 3}, "sunlight_absorbed_by_an_opaque_piece_percent": 49, "daylight_through_a_10_nm_film_percent": 25, "width_of_hyperbolic_range_eV": 0.0, "absorption_of_a_small_sphere_in_water_um2_per_um3": {"400 to 700 nm": 16, "700 to 1350 nm": 5.7}, "mean_interband_ε2_from_800_to_2500_nm": 23}, "structure": {"cell": {"a": 11.037, "b": 4.07, "c": 7.029, "beta": 128.22}, "sites": [["Y", "4i", 0.4383, 0, 0.7091], ["Ru", "4i", 0.1983, 0, 0.0937], ["Ga", "4i", 0.1514, 0, 0.6949], ["C", "2a", 0, 0, 0]], "relaxed_in": "r²SCAN", "starting_structure": "a calculated one from the Alexandria database"}, "ground_state": {"method": "r²SCAN", "program": "dft", "energy_above_hull_meV_per_atom": 0, "magnetic_order": "none"}, "notes_on_the_results": {"notes": ["The free electrons' plasma energy is 3.37 eV (4.2 along b, 3.4 nearly perpendicular to the bc plane and 2.2 at 10° from c). The plasmon is given for light polarised in the direction in which the crystal conducts best. That polarisation's ε₁ first rises through zero at 1.26 eV, but with an ε₂ of 17 that is too damped to count as a plasmon. The lowest zero that is sharp, or has little loss, is the plasmon at 15.59 eV.", "Up to 8 eV, the mean ε₂ of the transitions between bands has a local peak of 8.5 at 5.3 eV. For light polarised in the direction in which the crystal conducts best, the ε₂ of the transitions between bands is already over 1 at 0.3 eV, the lowest energy that is looked at, so no onset is given. A clear window, in which it stays under 1 just above the plasmon, is looked for only where the plasmon lies under 5 eV.", "At 633 nm, depending on the polarisation, the reflectance runs from 50 to 54%, a contrast of 4 points.", "The absorption of a small sphere of it in water has no strong, clear peak between 0.5 and 5 eV, but rises to 45 μm² per μm³ by 5 eV. The sphere's plasmon needs ε₁ near −3.5 and a small ε₂.", "From 2.04 eV to 4.68 eV, ε₁ is negative for one polarisation and positive for another, and that is the widest of several such stretches. But to count as hyperbolic it has to be larger in size than ε₂ in both, and no such range is 0.05 eV wide. Within that stretch it comes nearest at 4.19 eV, where ε is −2.6 + 7.1i at 11° from a and 2.3 + 6.3i along b."]}, "run_times": {"this_property": ["r²SCAN single point with independent-particle optics (7 atoms, 480 k-points, 240-point k-mesh for the optics, 100 bands, k·p interpolation between the k-points): 1.9 min on 4 vCPUs (AMD EPYC)."]}}